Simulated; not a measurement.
{"formula": "C16H19NO2", "space_group": "P2_1", "property": "Bader charges", "method": {"name": "r²SCAN+rVV10, with Bader's analysis of the density", "program": "our DFT code", "known_error": "In our tests on over 100 crystals, our DFT code's and VASP's mean charges of an element differed by 0.01 e in the median, and by about 0.3 e at most, in perchlorates, where our DFT code's match a calculation with all the electrons."}, "notes": ["Sites are numbered by element in the order of the structure's list, and are given only where an element's atoms differ by 0.05 e or more.", "A Bader charge is not an oxidation state: in a salt it's usually smaller, and in an alloy it also counts how the atoms share the space.", "Our own script averages the atoms' charges, and gives any maximum of the density on a bond between two like atoms of a non-metal or metalloid to those atoms.", "The remaining notes are on the crystal's structure and ground state.", "In a crystal of molecules, the gap in r²SCAN+rVV10 was typically 35 to 45% narrower than by G₀W₀ in our tests."], "structure": {"cell": {"a": 11.228, "b": 5.704, "c": 11.412, "beta": 117.45}, "sites": [["C", "2a", 0.0179, 0.0199, 0.1815], ["C", "2a", 0.0032, 0.3035, 0.881], ["C", "2a", 0.0681, 0.5961, 0.7693], ["C", "2a", 0.1092, 0.1627, 0.8923], ["C", "2a", 0.17, 0.5, 0.4566], ["C", "2a", 0.1764, 0.4589, 0.7832], ["C", "2a", 0.195, 0.2394, 0.8432], ["C", "2a", 0.215, 0.2956, 0.5528], ["C", "2a", 0.2725, 0.5483, 0.4311], ["C", "2a", 0.2809, 0.5583, 0.7483], ["C", "2a", 0.3012, 0.1578, 0.5052], ["C", "2a", 0.31, 0.5108, 0.1428], ["C", "2a", 0.3834, 0.3758, 0.5084], ["C", "2a", 0.4001, 0.6418, 0.8758], ["C", "2a", 0.4341, 0.4537, 0.6564], ["C", "2a", 0.4309, 0.8455, 0.2539], ["H", "2a", 0.063, 0.7449, 0.0797], ["H", "2a", 0.0525, 0.7666, 0.7222], ["H", "2a", 0.0791, 0.6024, 0.4256], ["H", "2a", 0.101, 0.129, 0.191], ["H", "2a", 0.1262, -0.0056, 0.9416], ["H", "2a", 0.1385, 0.2007, 0.5668], ["H", "2a", 0.2445, 0.0887, 0.4059], ["H", "2a", 0.2377, 0.7131, 0.6841], ["H", "2a", 0.2495, 0.5088, 0.1949], ["H", "2a", 0.2815, 0.6973, 0.3771], ["H", "2a", 0.2566, 0.6032, 0.0493], ["H", "2a", 0.2792, 0.1327, 0.853], ["H", "2a", 0.333, 0.3328, 0.1271], ["H", "2a", 0.3592, 0.0206, 0.5744], ["H", "2a", 0.3647, 0.7601, 0.9283], ["H", "2a", 0.4508, 0.6436, 0.664], ["H", "2a", 0.4628, 0.3572, 0.4793], ["H", "2a", 0.4489, 0.4926, 0.9402], ["H", "2a", 0.4735, 0.737, 0.8566], ["O", "2a", 0.3258, 0.9504, 0.2185], ["O", "2a", 0.4377, 0.622, 0.223], ["N", "2a", 0.3237, 0.3812, 0.6831]], "relaxed_in": "r²SCAN+rVV10", "starting_structure": "a measured one from the Crystallography Open Database"}, "values": {"mean_charges_e": {"C": 0.16, "H": 0.04, "O": -1.2, "N": -1.01}, "charges_of_unlike_sites_e": {"C1": -0.05, "C2": -0.04, "C3": -0.06, "C4": -0.04, "C5": -0.09, "C6": -0.04, "C7": -0.06, "C8": 0.31, "C9": -0.1, "C10": 0.4, "C11": 0.0, "C12": 0.41, "C13": 0.01, "C14": -0.02, "C15": 0.35, "C16": 1.63, "H1": 0.05, "H2": 0.05, "H3": 0.06, "H4": 0.07, "H5": 0.05, "H6": 0.03, "H7": 0.04, "H8": 0.0, "H9": 0.06, "H10": 0.08, "H11": 0.05, "H12": 0.05, "H13": 0.08, "H14": 0.02, "H15": 0.01, "H16": 0.03, "H17": 0.03, "H18": 0.02, "H19": 0.02, "O1": -1.24, "O2": -1.15}, "mean_basin_volumes_Å3": {"C": 9.4, "H": 6.7, "O": 16.3, "N": 10.7}}, "ground_state": {"method": "r²SCAN+rVV10", "program": "our DFT code", "energy_above_hull_meV_per_atom": 192, "magnetic_order": "none"}, "notes_on_the_results": {"notes": ["The remaining notes are on the crystal's structure and ground state.", "Its volume ends 5% smaller than in the measured structure from which it began. The calculation leaves out thermal and zero-point expansion."]}, "run_times": {"this_property": ["Our DFT code, r²SCAN+rVV10 single point with Bader charges (76 atoms, 64 k-points): 45 s on 16 vCPUs (AMD EPYC)."]}}